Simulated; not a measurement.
{"formula": "Bi4As2S3", "space_group": "P-3m1", "property": "Seebeck coefficient against doping and temperature", "of": {"carriers": "electrons"}, "method": {"name": "Boltzmann equation at a constant relaxation time, on HSE06's bands with spin–orbit coupling, as our own script fitted them to its levels and r²SCAN's", "program": "The DFT code and BoltzTraP2 26.3.1", "known_error": "In our tests on five undoped semimetals at 300 K, it had the wrong sign in two, and missed the measured coefficients by 8 to 79 μV/K, while it gave another, Fe₂VAl, a false gap of about 1 eV. In later tests with the DFT code on ScAs and WSi₂, whose bands overlap by over 1 eV, it had the right signs, and missed their small coefficients by up to 7 μV/K. In our tests on 16 doped crystals with gaps under 1 eV in r²SCAN, it missed 66 measured coefficients by 20 μV/K in the median, and nine in ten by under 70. Our checks add no k-points between the lines that a note describes, so a value can occasionally be off by several times what they show, above all where many bands cross near an edge, as in a supercell."}, "notes": ["Each mass is that of one parabolic band with as many electrons and the same conductivity or Seebeck coefficient. Those are of the electrons alone, and count the undoped crystal's own among them.", "While one sign of carrier conducts, the coefficient depends on how the relaxation time changes with energy, and not on its length. The second set of values has scattering in proportion to the density of states, which in doped crystals missed measurements by more, nearly always falling short, and sometimes had the wrong sign.", "Doping only moves the Fermi level in the static crystal's bands, which is crude at 10²¹ per cm³. Phonon drag and polarons are left out, and whether the crystal can be so doped or so heated isn't calculated.", "The remaining notes are on the crystal's structure and ground state.", "Without spin–orbit coupling, the gap in r²SCAN+rVV10 of a compound of Pb, Bi or Po can be far wider than the real one, as it is in PbTe and Bi₂Te₃.", "With spin–orbit coupling a gap in r²SCAN+rVV10 is usually too narrow, so it needn't be nearer the real one than the gap without."], "caution": "Some of these results are doubtful; see the notes after them.", "structure": {"cell": {"a": 4.109, "c": 16.239}, "sites": [["Bi", "2c", 0, 0, 0.3339], ["Bi", "2d", "1/3", "2/3", 0.1126], ["As", "2d", "1/3", "2/3", 0.7887], ["S", "1a", 0, 0, 0], ["S", "2d", "1/3", "2/3", 0.4179]], "relaxed_in": "r²SCAN+rVV10", "starting_structure": "a calculated one from the Alexandria database"}, "values": {"net_doping_per_cm3": [1e+18, 1e+19, 1e+20, 1e+21], "seebeck_coefficient_microvolt_per_K": {"300 K": [25, -135, -65, null], "600 K": [59, 0, -93, null], "900 K": [28, 9, -90, null]}, "seebeck_coefficient_with_scattering_by_density_of_states_microvolt_per_K": {"300 K": [-141, -79, -73, null], "600 K": [-92, -105, -91, null], "900 K": [-109, -111, -91, null]}, "seebeck_coefficient_by_axis_microvolt_per_K": {"a": {"300 K": [28, -137, -65, null], "600 K": [51, -7, -93, null], "900 K": [10, -7, -91, null]}, "c": {"300 K": [-97, -67, null, null], "600 K": [376, 323, null, null], "900 K": [397, 385, -38, null]}}, "conductivity_over_relaxation_time_1e18_per_ohm_m_s": {"300 K": [0.42, 0.95, 6.5, null], "600 K": [2.2, 2.3, 6.8, null], "900 K": [4.8, 4.8, 7.4, null]}, "conductivity_over_relaxation_time_by_axis_1e18_per_ohm_m_s": {"a": {"300 K": [0.62, 1.4, 9.7, null], "600 K": [3.3, 3.3, 10, null], "900 K": [6.8, 6.9, 11, null]}, "c": {"300 K": [0.034, 0.081, null, null], "600 K": [0.17, 0.14, null, null], "900 K": [0.64, 0.58, 0.34, null]}}, "undoped_seebeck_coefficient_microvolt_per_K": {"300 K": 93, "600 K": 65, "900 K": 30}, "undoped_seebeck_coefficient_with_scattering_by_density_of_states_microvolt_per_K": {"300 K": -140, "600 K": -90, "900 K": -109}, "undoped_seebeck_coefficient_by_axis_microvolt_per_K": {"a": {"300 K": 97, "600 K": 57, "900 K": 12}, "c": {"300 K": -71, "600 K": 381, "900 K": 398}}, "undoped_conductivity_over_relaxation_time_1e18_per_ohm_m_s": {"300 K": 0.42, "600 K": 2.3, "900 K": 4.8}, "undoped_conductivity_over_relaxation_time_by_axis_1e18_per_ohm_m_s": {"a": {"300 K": 0.62, "600 K": 3.3, "900 K": 6.8}, "c": {"300 K": 0.03, "600 K": 0.17, "900 K": 0.65}}, "undoped_carriers_of_each_sign_per_cm3": {"300 K": 2e+18, "600 K": 1.5e+19, "900 K": 4.1e+19}, "fermi_level_above_the_conduction_band_bottom_eV": {"300 K": [-0.01, 0.04, 0.19, null], "600 K": [0.02, 0.03, 0.18, null], "900 K": [0.06, 0.07, 0.18, null]}, "conductivity_mass_in_electron_masses": {"300 K": [0.27, 0.31, 0.43, null], "600 K": [0.38, 0.39, 0.42, null], "900 K": [0.42, 0.42, 0.44, null]}, "seebeck_mass_in_electron_masses": {"300 K": [0.28, 0.31, 0.48, null], "600 K": [0.37, 0.38, 0.38, null], "900 K": [0.37, 0.37, 0.35, null]}, "highest_power_factor_over_relaxation_time_1e10_W_per_m_K2_s": {"300 K": 2.9, "600 K": 6.3, "900 K": 18}, "doping_at_that_power_factor_per_cm3": {"300 K": 8e+19, "600 K": 4e+20, "900 K": 5e+20}, "seebeck_coefficient_at_that_power_factor_microvolt_per_K": {"300 K": -74, "600 K": -57, "900 K": -90}, "with_a_coefficient_of_at_least_100_microvolt_per_K": {"highest_power_factor_over_relaxation_time_1e10_W_per_m_K2_s": {"300 K": 2.3, "600 K": 6.0}, "doping_at_that_power_factor_per_cm3": {"300 K": 3e+19, "600 K": 9e+19}, "seebeck_coefficient_at_that_power_factor_microvolt_per_K": {"300 K": -101, "600 K": -101}}, "gap_of_these_bands_eV": 0.1}, "ground_state": {"method": "r²SCAN+rVV10", "program": "dft", "energy_above_hull_meV_per_atom": 60, "magnetic_order": "none"}, "notes_on_the_results": {"notes": ["The bands are r²SCAN's, corrected by a fit to HSE06's own levels at 37 k-points. Near the edges the fit misses a point that is left out of it by about 7 meV, on average.", "The bands have a gap of 0.10 eV, against a gap of 0.05 eV in r²SCAN with spin–orbit coupling. A narrow gap or an overlap can change much with the method, and these results with it. HSE06 was made self-consistent on a thin k-mesh, which can widen a narrow gap by about 0.05 eV.", "The sums count the calculated bands' states within 1.2 eV of the band edges, with BoltzTraP2's limit on the Fermi function's argument (fd._FD_XMAX) set to 60. For the second set, our script finds the mean squared velocity at each energy in bins of 0.005 meV, on up to eight randomly shifted k-meshes.", "BoltzTraP2 interpolated the bands from 2,402 k-points that symmetry leaves distinct, and misses further points near the edges by about 1 meV. The crystal's lattice planes lie up to 16.2 Å apart, so each k-point near a band edge was put on a line of 16 across the zone, at right angles to those planes. As a check, the sums were repeated with lines of half as many, and with a Fourier series that is smoother from one line to the next, and on a coarser mesh of the interpolated bands, each time with other random shifts. That changes the given tables of Seebeck coefficients and conductivities by 3% or less, with a coefficient's size taken as at least 86 μV/K and at most 500. The values along an axis are null wherever it conducts under 2% as well as the best, since the fit's errors of a few meV can exceed the bands' own dispersion along it.", "The undoped crystal's own electrons and holes change the coefficient by 10 μV/K or more up to 10¹⁹ per cm³ at 300 K, up to 10¹⁹ at 600 K and up to 10²⁰ at 900 K, and the second set's often at heavier doping and lower temperature too. Those values, of which some even have their sign reversed, hang on the gap, and on giving electrons and holes the same relaxation time.", "The undoped values hang on the gap, and the coefficient above all on the assumption that electrons and holes have the same relaxation time. At 300, 600 and 900 K the two sets disagree even in its sign, so the bands alone don't settle it.", "A Seebeck coefficient is also null where the Fermi level would lie over 0.5 eV beyond the gap, which wasn't calculated.", "The values without an axis are for grains of all orientations side by side. It can conduct under 5% as well along c as it does at best, so the coefficient there is of little use, and a few carriers of the other sign can set it.", "The highest power factor is sought among the dopings of 10¹⁷ to 10²¹ per cm³ that give the coefficient the carriers' own sign, and leave the Fermi level within 0.5 eV of the gap. At 600 and 900 K it is still rising at one of those limits. At 300, 600 and 900 K its coefficient is under 100 μV/K in size, so the carriers' own conduction of heat would leave a poor thermoelectric.", "The remaining notes are on the crystal's structure and ground state.", "The crystal's relaxation moved far from the starting structure."]}, "run_times": {"this_property": ["r²SCAN single point, 2 runs (9 atoms): 7 s (72 k-points) and 9 s (225 k-points) on 4 vCPUs (AMD EPYC).", "r²SCAN single point with band energies (9 atoms, 144 k-points, bands at 96 k-points): 9 s on 16 vCPUs (AMD EPYC).", "r²SCAN single point with band energies, 2 runs (9 atoms, 144 k-points): 14 s (bands at 36 k-points) and 16 s (bands at 51 k-points) on 4 vCPUs (AMD EPYC).", "r²SCAN+SOC single point with band energies, 25 runs (9 atoms, 98 k-points): from 10 s (bands at 4 k-points) to 2.7 min (bands at 124 k-points) on 16 vCPUs, summing to 26 min.", "Gaussian-process model of a hybrid's correction to the bands, 3 runs: 2 to 3 s each on 4 vCPUs (AMD EPYC), summing to 7 s.", "HSE06+SOC single point with band energies, 2 runs (9 atoms, 16 k-points, light settings): 2.4 min (bands at 18 k-points) and 2.5 min (bands at 15 k-points) on 16 vCPUs (AMD EPYC).", "BoltzTraP2, band interpolation and Boltzmann transport, 4 runs (9 atoms, 8 bands): from 50 s (1,210 irreducible k-points) to 1.7 min (2,402 irreducible k-points) on 4 vCPUs (Intel Xeon), summing to 5.3 min.", "Together these used 8.8 vCPU-hours."]}}